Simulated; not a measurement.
{"formula": "Ag2Mg(CO3)2", "space_group": "C2/m", "property": "relaxed structure and formation energy", "method": {"name": "r²SCAN", "program": "dft", "known_error": "On oxides and halides in our tests, it missed measured formation enthalpies by 0.07 eV per atom and volumes by 1% on average. Its competing phases and elements may have used one too. Put on one zero, their energies agreed within 0.13 meV per atom in nine of ten, but about one magnetic run in fifty ended in another state."}, "notes": ["The hull is built from a list of measured and predicted phases of these elements, in the same method. Most of those were relaxed by a learned potential and then loosely by DFT, which in a few left the potential's cell as it was.", "In our tests the cohesive energies of 22 transition metals missed by 0.4 eV per atom on average, and a compound carries its elements' errors in proportion.", "A label such as O1 counts that element's sites, in the structure's order.", "The formation energy is relative to fcc Ag, hcp Mg, graphite and O₂ molecules.", "r²SCAN puts Cu's and Ag's filled d levels too high, so such a compound's gap is typically 0.8 to 1.5 eV too narrow, and can close."], "values": {"formation_energy_eV_per_atom": -1.418, "energy_above_hull_meV_per_atom": 50, "cohesive_energy_eV_per_atom": 5.03, "band_gap_eV": 1.76, "gap_is_direct": false, "least_direct_gap_eV": 2.14, "density_g_per_cm3": 4.91, "volume_Å3_per_atom": 11.08, "magnetic_order": "none", "dimensions_of_bonding": 3, "is_polar": false, "nearest_neighbours_Å": {"C–O": 1.27, "Mg–O": 2.06, "Ag–O": 2.53}, "neighbours": {"Ag": "8 O at 2.53 to 2.71 Å and 1 Ag at 2.87 Å", "Mg": "6 O at 2.06 Å [MgO₆ octahedron, angles 87 to 93°]", "C": "3 O (1 at 1.27 and 2 at 1.29 Å)", "O1": "1 C at 1.27 Å, 1 Mg at 2.06 Å and 2 Ag at 2.71 Å", "O2": "1 C at 1.29 Å, 1 Mg at 2.06 Å and 3 Ag (1 at 2.53, 1 at 2.61 and 1 at 2.70 Å)"}, "shortest_distances_of_other_pairs_Å": {"Ag–C": 2.94, "Ag–Mg": 3.52}, "lowest_mixture_of_other_formulas": [{"formula": "Ag2CO3", "space_group": "P2_1/m", "share_of_atoms": 0.545, "formation_energy_eV_per_atom": -0.85, "structure_is_from": "the Materials Project"}, {"formula": "MgCO3", "space_group": "R-3c", "share_of_atoms": 0.455, "formation_energy_eV_per_atom": -2.211, "structure_is_from": "the Materials Project"}], "energy_above_that_mixture_meV_per_atom": 50}, "structure": {"cell": {"a": 8.73, "b": 5.053, "c": 6.443, "beta": 120.96}, "sites": [["Ag", "4i", 0.1917, 0, 0.6352], ["Mg", "2a", 0, 0, 0], ["C", "4i", 0.4299, 0, 0.2218], ["O", "4i", 0.2756, 0, 0.1957], ["O", "8j", 0.0125, 0.2806, 0.2412]], "relaxed_in": "r²SCAN", "before_relaxation": {"source": "a calculated one from the Alexandria database", "space_group": "C2/m", "cell": {"a": 8.789, "b": 5.132, "c": 6.616, "beta": 120.35}, "sites": [["Ag", "4i", 0.1894, 0, 0.6366], ["Mg", "2a", 0, 0, 0], ["C", "4i", 0.4312, 0, 0.2172], ["O", "4i", 0.2744, 0, 0.1817], ["O", "8j", 0.016, 0.2818, 0.2408]]}}, "notes_on_the_results": {"notes": ["DFT reaches this structure both by itself and after a learned potential has taken the relaxation's first steps. No distortion of lower symmetry was looked for, except any that an order of spins or orbitals brings, so the crystal may be unstable against one.", "Through its 8 O, Ag shares a face with 1 Ag, edges with 2 Ag, 4 Mg and 3 C, and corners with 6 Ag and 2 C. Through its 6 O, Mg shares edges with 8 Ag, and corners with 6 C. Through its 3 O, C shares edges with 3 Ag, and corners with 2 Ag and 3 Mg.", "Another structure of this formula, one from the Materials Project in space group R3, lies 88 meV per atom above the crystal.", "No moments survive from a start with parallel spins.", "The band gap is indirect, from a point near k = (0.9, 0, −0.63) to Γ. The least direct gap lies at Γ. Here k is in the reciprocal axes of the conventional cell."]}, "run_times": {"relaxation_and_ground_state": ["The learned potential PET-MAD, first guess at the structure, which DFT may not use (11 atoms): 17 s on 4 vCPUs (AMD EPYC).", "r²SCAN single point, 3 runs (11 atoms): from 9 s (75 k-points, spin-polarised) to 15 s (300 k-points) on 4 vCPUs, summing to 34 s.", "r²SCAN relaxation, 2 runs (11 atoms): 9 s (48 k-points, 6 steps) and 19 s (72 k-points, 12 steps) on 4 vCPUs (AMD EPYC).", "r²SCAN single point with band energies, 3 runs (11 atoms, 72 k-points): from 6 s (bands at 15 k-points) to 14 s (bands at 150 k-points) on 4 vCPUs, summing to 27 s.", "Together these used 7.1 vCPU-minutes."]}}